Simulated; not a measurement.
{"formula": "CaWO4", "space_group": "I4_1/a", "property": "point defect", "of": {"defect": "interstitial H"}, "method": {"name": "DD-RSH-CAM supercell at one k-point, with the atoms held where r²SCAN left them after a search in PBEsol, and corrected for its size", "program": "VASP 6.6.1, with our DFT code for the band gap and the permittivities, and pydefect 0.10.1 for the correction", "known_error": "Hydrogen's levels were 0.13 eV from measured ones on average in eight semiconductors, though in wide gaps it came out deep where a shallow state is also seen."}, "notes": ["Charges from +1 to −1 were calculated, in a supercell of 60 atoms whose images lie 10.0 Å apart. There, at one mean-value k-point, away from Γ, VASP relaxed ten defect structures with PBEsol, and then, with r²SCAN, the best at each charge that the defect held. A relaxation stops, often at its first step in the second functional, once it is predicted to gain under 4 meV more in the first or 8 meV in the second, and that gain is counted. One that runs out of steps may have up to 50 meV left. The size correction (after Kumagai and Oba) uses a static permittivity of 9.3 to 10.9 by axis.", "Only its likeliest places were calculated, so a lower one may have been missed. Only the nearest neighbours are listed, so longer bonds may be left out.", "The remaining notes are on the crystal's structure and ground state.", "In a wide-gap oxide of Ti, V, Nb, Ta, Mo or W, the gap in r²SCAN is typically 0 to 15% below the measured edge of absorption, by our tests."], "caution": "Some of these results are doubtful; see the notes after them.", "values": {"host_band_gap_eV": 7.34, "stable_charges": [1, 0, -1], "transition_levels": [{"charges": "+1/0", "above_valence_band_eV": 4.9, "below_conduction_band_eV": 2.43}, {"charges": "0/-1", "above_valence_band_eV": 5.92, "below_conduction_band_eV": 1.41}]}, "structure": {"origin_choice": 2, "cell": {"a": 5.243, "c": 11.342}, "sites": [["Ca", "4a", 0, 0.25, 0.125], ["W", "4b", 0, 0.25, 0.625], ["O", "16f", 0.1533, 0.0086, 0.711]], "relaxed_in": "r²SCAN", "starting_structure": "a measured one from the Crystallography Open Database"}, "ground_state": {"method": "r²SCAN", "program": "our DFT code", "energy_above_hull_meV_per_atom": 0, "magnetic_order": "none"}, "notes_on_the_results": {"notes": ["VASP then ran DD-RSH-CAM on three of the defect's structures and on the perfect cell, with the atoms held. Those are the states that were stable in r²SCAN or might become so, and the hybrid hasn't tested any other charge. The valence-band top is the perfect cell's highest level, moved by r²SCAN's step from its k-point to the true top, and the gap of 7.3 eV is DD-RSH-CAM's by our DFT code. These values leave out spin–orbit coupling, which narrows the ground state's gap by 0.04 eV. DD-RSH-CAM's share of exact exchange falls from 100% at short range to 28% at long range, which is the inverse of the crystal's electronic permittivity, and is half way between at 0.3 Å. Where a band edge is made of d levels whose shell isn't full, DD-RSH-CAM's gap can be far too wide: by 1 to 3 eV in the monoxides from MnO to NiO (Liu et al., 2020, J. Phys.: Condens. Matter 32, 015502). In our tests it is 0.7 eV too wide in TiO₂, whose shell is empty, and in LiCoO₂, whose cobalt has no moment, it is 6.5 eV where HSE06 gives 4.2.", "As the Fermi level rises through the gap, the defect's charge goes from +1 to 0, then −1. (+1/0) lies 4.90 eV above the valence-band top and 2.43 eV below the conduction-band bottom. (0/−1) lies 5.92 eV above the valence-band top and 1.41 eV below the conduction-band bottom.", "Counting from the valence-band top, the study from r²SCAN's energies, in HSE06's gap of 5.7 eV, has (+1/−1) at 4.17 eV. That puts (+1/−1) 1.51 eV below HSE06's conduction-band bottom.", "At a charge of +1, it has 1 O at 1.03 Å. At a charge of 0, with one unpaired electron and 88% of the atoms' spin on one W, it has 1 O at 0.99 Å. At a charge of −1, it has 1 W at 1.74 Å and 1 O at 2.09 Å.", "At a charge of −1, DD-RSH-CAM leaves a force of 1.0 eV/Å, net of any in the perfect cell, on an atom, so that state might gain up to some tenths of an eV by relaxing.", "The remaining notes are on the crystal's structure and ground state.", "An estimate puts this formula's other structure higher. It rests on a stored DFT result in our DFT code's r²SCAN+rVV10, shifted by a fit to the scale of our DFT code's r²SCAN. Only the shift depends on a structure that a learned potential relaxed."]}, "run_times": {"this_property": ["Our DFT code, r²SCAN DFPT permittivity and Born charges with their ground state (12 atoms, 75 k-points, further k-points of its own for the field's response): 5 s on 16 vCPUs (AMD EPYC).", "Our DFT code, RPA@r²SCAN dielectric matrix at one q-point with its ground state (12 atoms, 9 k-points, 650 empty bands, 150 eV screening cutoff): 12 s on 16 vCPUs (AMD EPYC).", "Our DFT code, DD-RSH-CAM single point (12 atoms, 32 k-points): 20 s on 16 vCPUs (AMD EPYC).", "Our DFT code, DD-RSH-CAM's screened stand-in single point with band energies (12 atoms, 32 k-points, bands at 1 k-point): 17 s on 16 vCPUs (AMD EPYC).", "Our DFT code, r²SCAN single point (12 atoms, 75 k-points): 6 s on 4 vCPUs (AMD EPYC).", "Our DFT code, HSE06 single point with band energies (12 atoms, 32 k-points, bands at 1 k-point): 16 s on 16 vCPUs (AMD EPYC).", "Our DFT code, r²SCAN single point with band energies (12 atoms, 128 k-points, bands at 4 k-points): 9 s on 4 vCPUs (AMD EPYC).", "Our DFT code, r²SCAN DFPT Γ-point phonons, permittivity and Born charges with their ground state (12 atoms, 75 k-points, further k-points of its own for the field's response): 15 s on 16 vCPUs (AMD EPYC).", "pydefect, finite-size charge corrections, 12 runs: 2 to 3 s each on 4 vCPUs (AMD EPYC), summing to 26 s.", "Its runs, timed or not, include those on the perfect crystal, and the semilocal search for the defect's structures."]}}